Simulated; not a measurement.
{"formula": "BaInSb", "space_group": "Pnma", "property": "band gap", "method": {"name": "HSE06, without phonons or spin–orbit coupling, but for the values that name the coupling", "program": "dft", "known_error": "In our tests HSE06 closed several narrow gaps, of up to 0.3 eV, and an optical one of 0.75 eV. A zero can also be false where the real crystal has a lower symmetry."}, "structure": {"cell": {"a": 8.325, "b": 5.221, "c": 9.977}, "sites": [["Ba", "4c", 0.1358, 0.25, 0.1675], ["In", "4c", 0.4923, 0.25, 0.9318], ["Sb", "4c", 0.1539, 0.25, 0.8255]], "relaxed_in": "r²SCAN+rVV10", "starting_structure": "a calculated one from the Alexandria database"}, "values": {"band_gap_eV": 0.0, "band_gap_with_spin_orbit_eV": 0.0}, "ground_state": {"method": "r²SCAN+rVV10", "program": "dft", "energy_above_hull_meV_per_atom": 0, "band_gap_eV": 0.0, "band_gap_with_spin_orbit_eV": 0.0, "magnetic_order": "none"}, "notes_on_the_results": {"notes": ["The valence and conduction bands overlap, by at least 0.17 eV.", "When HSE06 is made self-consistent with spin–orbit coupling, any gap is still under 0.05 eV."]}, "run_times": {"this_property": ["HSE06 single point with band energies (12 atoms, 54 k-points, bands at 8 k-points): 1.8 min on 32 vCPUs (AMD EPYC).", "HSE06+SOC single point with band energies (12 atoms, 54 k-points, bands at 2 k-points): 4.5 min on 16 vCPUs (AMD EPYC).", "Together these used 2.2 vCPU-hours."]}}